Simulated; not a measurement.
{"material": "amorphous In₇₅Sn₂₅ oxide", "nominal_atomic_percent": {"In": 28.57, "O": 61.9, "Sn": 9.52}, "how_its_cells_were_made": "The learned potential PET-MAD-S 1.6 cooled 6 melts of about 98 atoms (starting temperature 3400 to 4000 K) at 75 to 260 K/ps, with its pressure corrected to DFT's, to 45% of their starting temperature, and then to 300 K in a few ps. VASP, in r²SCAN+rVV10 without spin, then relaxed each glass's atoms and volume at 0 K. Springs kept the hot anions from pairing. So fast a quench leaves more disorder than a real glass has, and the composition may really crystallise or unmix.", "cell": "Number 1 of 6. One cell's values scatter about the glass's.", "atoms_in_the_cell": {"In": 28, "O": 60, "Sn": 9}, "structure": {"method": "A learned potential's quench, last relaxed in r²SCAN+rVV10 by our DFT code.", "cubic_cell_side_angstrom": 10.855, "positions_angstrom": {"In": [[5.34, 8.72, 0.86], [5.24, 2.07, 3.82], [10.12, 0.23, 10.84], [9.19, 4.76, 9.31], [3.33, 7.1, 9.71], [4.56, 4.85, 1.14], [2.33, 9.94, 10.75], [1.27, 9.17, 5.99], [8.66, 1.18, 2.89], [5.84, 10.1, 8.85], [7.61, 5.77, 1.49], [2.19, 7.13, 2.26], [9.06, 0.15, 6.01], [7.72, 9.1, 3.05], [2.88, 4.46, 4.2], [0.29, 2.26, 4.91], [7.49, 6.53, 6.43], [7.25, 2.45, 7.47], [0.08, 9.72, 2.84], [0.01, 4.17, 2.2], [2.49, 1.93, 1.78], [0.98, 5.65, 7.13], [9.72, 8.4, 8.15], [6.7, 6.93, 9.35], [3.77, 9.86, 3.45], [7.98, 4.07, 4.28], [4.07, 4.48, 7.39], [6.25, 9.85, 5.73]], "O": [[6.5, 5.06, 3.23], [1.6, 0.82, 6.24], [10.42, 9.81, 6.91], [10.46, 6.52, 8.69], [0.92, 3.66, 6.34], [9.83, 9.08, 10.12], [6.93, 2.7, 5.39], [3.97, 3.08, 5.5], [3.91, 6.08, 3.03], [10.33, 0.46, 4.2], [6.66, 7.48, 2.19], [7.52, 5.3, 8.14], [1.52, 8.08, 10.2], [1.77, 9.12, 4.0], [7.67, 10.76, 4.47], [8.99, 5.52, 5.4], [5.54, 5.98, 5.78], [9.72, 1.98, 6.73], [8.52, 6.45, 10.6], [3.28, 8.8, 1.66], [4.24, 0.46, 8.13], [0.52, 0.68, 9.25], [4.77, 0.39, 5.27], [6.84, 2.1, 2.38], [4.75, 6.4, 8.25], [9.05, 10.22, 1.84], [1.05, 3.02, 0.78], [0.21, 7.78, 1.83], [0.18, 3.75, 8.97], [9.28, 5.53, 2.71], [5.33, 8.85, 7.22], [0.95, 10.86, 1.28], [0.24, 7.19, 5.93], [7.78, 8.07, 7.74], [6.79, 8.9, 10.21], [5.98, 1.16, 10.2], [4.04, 3.43, 2.58], [3.63, 3.63, 10.48], [2.37, 5.39, 8.7], [3.43, 0.97, 3.26], [5.32, 3.03, 8.12], [10.8, 5.3, 0.26], [1.47, 3.07, 3.43], [6.58, 4.24, 0.46], [7.04, 7.98, 4.83], [7.26, 0.25, 7.32], [1.07, 5.72, 3.49], [5.75, 9.89, 2.57], [2.48, 8.21, 7.33], [2.61, 5.81, 0.62], [2.69, 2.56, 8.09], [9.08, 1.87, 0.83], [4.37, 8.24, 4.7], [8.19, 2.85, 9.32], [9.57, 8.48, 3.97], [4.1, 9.11, 9.94], [2.93, 5.68, 6.02], [5.2, 6.62, 0.08], [9.58, 2.99, 3.55], [3.26, 0.93, 0.08]], "Sn": [[5.61, 6.79, 3.88], [3.52, 1.37, 6.5], [1.65, 4.37, 10.3], [4.19, 1.96, 9.52], [10.57, 7.31, 10.78], [0.62, 2.11, 7.87], [7.24, 2.38, 0.27], [10.22, 6.65, 4.19], [4.11, 7.41, 6.56]]}}, "density": {"method": "The volume that VASP's r²SCAN+rVV10 gave after the learned potential's quench.", "known_error": "It was 4% from the measured density (root mean square) in 45 oxide glasses and dense films.", "g_per_cm3": 6.81}, "thermal_conductivity": {"method": "Calculated by the harmonic theory of Allen and Feldman, in r²SCAN+rVV10 without spin, by our plane-wave PAW DFT code. That relaxed the cell's atoms again at its volume, to 0.003 eV/Å, and found its force constants by perturbation theory, at 500 eV and Γ. They were interpolated to 4×4×4 wavevectors, with the long-ranged forces of the Born charges. A mode's diffusivity sums its couplings to the others by the heat flux, and we gave that sum's delta function a Gaussian's standard deviation of 1.1 meV, which is four spacings of the lower half of the modes. The modes have Bose–Einstein statistics, and the structure is frozen at every temperature. Anharmonicity, the long free paths of sound waves, any electrons' heat and a film's interfaces are left out.", "known_error": "It usually reads low, and it failed its check on films. For about 55 bulk oxide glasses at room temperature, it gave a median 0.8 of the measured value, and 0.65 to 1.1 for eight in ten. About a quarter of those were measured as diffusivities, which we multiplied by our own heat capacities. For 19 oxide and nitride films the median was 0.8 too, but that range was 0.5 to 1.6, and it predicted the changes between one laboratory's films no better than assuming none. In–Zn and In–Ga–Zn oxides read 0.45 to 0.75, and no oxide of Hf or Zr could be checked. Other temperatures are nearly unchecked, and the cold values can be much lower still, as Si₃N₄'s was at 100 K.", "at_300_k_w_per_m_k": 0.788, "along_x_y_and_z_at_300_k_w_per_m_k": [0.758, 0.727, 0.879], "by_temperature_w_per_m_k": {"100 K": 0.441, "150 K": 0.579, "200 K": 0.676, "250 K": 0.742, "300 K": 0.788, "400 K": 0.843, "500 K": 0.873, "600 K": 0.89}}, "dielectric_response": {"method": "Perturbation theory in r²SCAN+rVV10 by our DFT code, on a shifted 2×2×2 mesh, with the ions' part from the harmonic modes at Γ. One soft mode can dominate that part in a cell.", "known_error": "These weren't themselves checked against measurements. In 356 oxide cells both constants were a median 2% above those of a method in VASP, whose static constant erred by about 25% against measured oxides. That one was 1.6 to 1.8 times too high for five of nine films with much La or Zr, and only 0.4 to 0.6 of the four highest measured constants, those of Nb₂O₅, SrTa₂O₆, LaLuO₃ and a bismuth borate.", "electronic_dielectric_constant": 4.46, "static_dielectric_constant": 15.7, "mean_born_charges_e": {"In": 3.29, "O": -2.13, "Sn": 3.97}}, "notes_on_the_results": {"remarks": ["1 of the 6 melts showed Bragg peaks at first, and ended amorphous only when cooled again, faster."]}, "run_times": ["r²SCAN+rVV10 relaxation, perturbation theory with a field and Allen–Feldman sums in our DFT code (97 atoms): 633 s on 16 vCPUs (AMD EPYC)."]}